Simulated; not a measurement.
{"formula": "Ti6MnGe2", "space_group": "P-62m", "property": "optical response and colour of a metal", "method": {"name": "r²SCAN", "program": "dft", "known_error": "In our tests on 21 metals, its reflectance near 633 nm missed the measured one by 4 percentage points in the median, but by 19 to 28 in copper, TiN and AuAl₂, and in an earlier test by 38 in VN."}, "notes": ["The spectrum is that of independent particles, without local fields or spin–orbit coupling. The free electrons' damping isn't calculated, but taken as 0.1 eV. The transitions between bands are smeared by 0.1 eV, and their lifetimes, which would smooth peaks and dips, are left out.", "A reflectance is a flat surface's at normal incidence, and the colour is that of its mirror reflection in daylight. They and ε are means over polarisations. The film is free-standing and has that mean ε, and the sunlight is AM1.5G. The sphere is far smaller than the wavelength, and a value for a range is a mean over photon energy. The dip is the lowest clear local minimum from 390 to 750 nm, and its place is only rough.", "These are the figures of the magnetic order that is given, and can change much with that order. The plasma energy and colour can be far off if the moments are false.", "The lowest plasmon is taken as the first energy at which ε₁ rises through zero with an ε₂ under 2, or under 5 if that zero is sharp. The strongest peak of energy loss can lie far higher. Over 8 eV ε₁ often grazes zero, so the plasmon can be many eV wide, and another zero could have counted. Its energy hasn't been tested against measurement.", "The remaining notes are on the crystal's structure and ground state.", "r²SCAN can give a metal moments that are too large, or that the real one lacks, and can choose the wrong order."], "structure": {"cell": {"a": 7.008, "c": 3.377}, "sites": [["Ti", "3f", 0.405, 0, 0], ["Ti", "3g", 0.7511, 0, 0.5], ["Mn", "1a", 0, 0, 0], ["Ge", "2d", "1/3", "2/3", 0.5]], "relaxed_in": "r²SCAN", "starting_structure": "a guess, made by putting other elements into a known structure and scaling its cell"}, "values": {"unscreened_plasma_energy_of_free_electrons_eV": 2.87, "least_unscreened_plasma_energy_over_polarisations_eV": 1.9, "polarisation_of_plasmon_and_onset": "along c", "lowest_plasmon_eV": 17.74, "interband_onset_eV": null, "reflectance_percent": {"450 nm": 47, "550 nm": 48, "633 nm": 54, "650 nm": 54}, "permittivity_at_633_nm": {"ε1": -0.27, "ε2": 20}, "dip_in_reflectance": {"wavelength_nm": 450, "reflectance_percent": 47}, "interband_ε2": {"0.5 eV": 73, "0.75 eV": 46, "1 eV": 39, "1.25 eV": 32, "1.5 eV": 29, "2 eV": 19, "3 eV": 17, "5 eV": 8.3}, "plasmonic_quality_−ε1/ε2_at_633_nm": 0.01, "colour_CIELAB": {"L*": 76, "a*": 2, "b*": 2, "C*": 3}, "sunlight_absorbed_by_an_opaque_piece_percent": 43, "daylight_through_a_10_nm_film_percent": 25, "width_of_hyperbolic_range_eV": 0.0, "absorption_of_a_small_sphere_in_water_um2_per_um3": {"400 to 700 nm": 14, "700 to 1350 nm": 4.7}, "mean_interband_ε2_from_800_to_2500_nm": 41}, "ground_state": {"method": "r²SCAN", "program": "dft", "energy_above_hull_meV_per_atom": 52, "magnetic_order": "ferromagnetic"}, "notes_on_the_results": {"notes": ["The free electrons' plasma energy is 2.87 eV (1.9 across c and 4.2 along c). The plasmon is given for light polarised along c, where the crystal conducts best. That polarisation's ε₁ first rises through zero at 1.24 eV, but with an ε₂ of 28 that is too damped to count as a plasmon. The lowest zero that is sharp, or has little loss, is the plasmon at 17.74 eV.", "For light polarised along c, the ε₂ of the transitions between bands is already over 1 at 0.3 eV, the lowest energy that is looked at, so no onset is given. A clear window, in which it stays under 1 just above the plasmon, is looked for only where the plasmon lies under 5 eV.", "At 633 nm, by axis, ε is −1.1 + 20i across c and 1.3 + 18i along c. Depending on the polarisation, it reflects 55% across c and 51% along c, a contrast of 4 points.", "The absorption of a small sphere of it in water has no strong, clear peak between 0.5 and 5 eV, but rises to 60 μm² per μm³ by 5 eV. The sphere's plasmon needs ε₁ near −3.5 and a small ε₂.", "From 0.3 eV, the lowest energy that is looked at, to 1.23 eV, ε₁ is negative for one polarisation and positive for another, and that is the widest of several such stretches. But to count as hyperbolic it has to be larger in size than ε₂ in both, and no such range is 0.05 eV wide. Within that stretch it comes nearest at 0.30 eV, where ε is 43 + 119i across c and −128 + 131i along c."]}, "run_times": {"this_property": ["r²SCAN single point with independent-particle optics (9 atoms, 720 k-points, 141 bands, k·p interpolation between the k-points, spin-polarised): 2.7 min on 4 vCPUs (AMD EPYC)."]}}